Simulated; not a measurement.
{"formula": "Fe5(PO4)4", "space_group": "P-1", "property": "electric field gradients and quadrupole couplings", "method": {"name": "r²SCAN+U (U = 2.5 eV on Fe)", "program": "dft", "known_error": "In our tests on 74 crystals, none a known magnet or with a U, 83 quadrupole couplings lay typically 10% from the measured ones, but small ones can be far off, and in four salts with nearly degenerate d orbitals Fe's Mössbauer splittings were mostly 1.6 to 3 times too large."}, "notes": ["The gradients are for atoms at rest. Vzz is the tensor's principal value of largest size. A coupling is the size of eQVzz/h, for the isotope's tabulated quadrupole moment Q (Stone, IAEA, INDC(NDS)-0833, 2021). A site's number counts its element's sites in the structure's order.", "The gradients are those of the magnetic state, whose order, uneven filling of the orbitals or slight distortion can give a site a gradient or an asymmetry that the structure's symmetry forbids. Where it makes a site's atoms differ, the largest is given. An NQR line leaves out the hyperfine field of that order, which would split it.", "The remaining notes are on the crystal's structure and ground state.", "In our tests on oxides, the gap in r²SCAN with a U missed measured ones by 0.5 eV on average, and was about as often too wide as too narrow.", "r²SCAN+U can choose the wrong magnetic order, or give one to a crystal that really has none."], "caution": "The crystal's structure or ground state is in some doubt; see the notes after the results.", "values": {"sites": {"Fe1": {"Vzz_1e21_V_per_m2": 11.5, "asymmetry": 0.46}, "Fe2": {"Vzz_1e21_V_per_m2": -1.45, "asymmetry": 0.59}, "Fe3": {"Vzz_1e21_V_per_m2": 15.0, "asymmetry": 0.42}, "P1": {"Vzz_1e21_V_per_m2": 1.61, "asymmetry": 0.44}, "P2": {"Vzz_1e21_V_per_m2": -2.78, "asymmetry": 0.58}, "O1": {"Vzz_1e21_V_per_m2": 9.44, "asymmetry": 0.52, "Vzz_axis": "towards a neighbouring P", "isotope": "17O", "quadrupole_coupling_size_MHz": 5.84, "highest_NQR_line_MHz": 1.67}, "O2": {"Vzz_1e21_V_per_m2": 8.31, "asymmetry": 0.61, "Vzz_axis": "towards a neighbouring P", "isotope": "17O", "quadrupole_coupling_size_MHz": 5.14, "highest_NQR_line_MHz": 1.45}, "O3": {"Vzz_1e21_V_per_m2": 9.15, "asymmetry": 0.65, "Vzz_axis": "towards a neighbouring P", "isotope": "17O", "quadrupole_coupling_size_MHz": 5.66, "highest_NQR_line_MHz": 1.59}, "O4": {"Vzz_1e21_V_per_m2": 9.33, "asymmetry": 0.15, "Vzz_axis": "towards a neighbouring P", "isotope": "17O", "quadrupole_coupling_size_MHz": 5.78, "highest_NQR_line_MHz": 1.73}, "O5": {"Vzz_1e21_V_per_m2": 9.76, "asymmetry": 0.16, "Vzz_axis": "towards a neighbouring P", "isotope": "17O", "quadrupole_coupling_size_MHz": 6.04, "highest_NQR_line_MHz": 1.8}, "O6": {"Vzz_1e21_V_per_m2": 9.44, "asymmetry": 0.52, "Vzz_axis": "towards a neighbouring P", "isotope": "17O", "quadrupole_coupling_size_MHz": 5.84, "highest_NQR_line_MHz": 1.67}, "O7": {"Vzz_1e21_V_per_m2": 9.74, "asymmetry": 0.51, "Vzz_axis": "towards a neighbouring P", "isotope": "17O", "quadrupole_coupling_size_MHz": 6.03, "highest_NQR_line_MHz": 1.73}, "O8": {"Vzz_1e21_V_per_m2": 7.31, "asymmetry": 0.54, "Vzz_axis": "at 16° to its shortest bond (to P)", "isotope": "17O", "quadrupole_coupling_size_MHz": 4.52, "highest_NQR_line_MHz": 1.29}}}, "structure": {"cell": {"a": 5.126, "b": 7.943, "c": 8.26, "alpha": 111.87, "beta": 91.4, "gamma": 101.01}, "sites": [["Fe", "1a", 0, 0, 0], ["Fe", "2i", 0.1069, 0.2432, 0.7712], ["Fe", "2i", 0.3506, 0.5827, 0.3339], ["P", "2i", 0.1444, 0.2029, 0.4316], ["P", "2i", 0.3615, 0.6949, 0.9791], ["O", "2i", 0.0634, 0.0194, 0.2705], ["O", "2i", 0.0877, 0.751, 0.4564], ["O", "2i", 0.2147, 0.6626, 0.1329], ["O", "2i", 0.2349, 0.8208, 0.9198], ["O", "2i", 0.2759, 0.3556, 0.3752], ["O", "2i", 0.3328, 0.502, 0.8288], ["O", "2i", 0.3363, 0.2243, 0.9588], ["O", "2i", 0.34, 0.1806, 0.5675]], "relaxed_in": "r²SCAN+U (U = 2.5 eV on Fe)", "starting_structure": "a calculated one from the Materials Project"}, "ground_state": {"method": "r²SCAN+U", "program": "dft", "energy_above_hull_meV_per_atom": 20, "magnetic_order": "antiferromagnetic"}, "notes_on_the_results": {"notes": ["By Löwdin's projections, O5's p orbital along the axis of Vzz holds 1.59 electrons, and the two across it 1.81 each on average; O6's p orbital along the axis of Vzz holds 1.58 electrons, and the two across it 1.81 each on average; O7's p orbital along the axis of Vzz holds 1.57 electrons, and the two across it 1.80 each on average. These counts move charge from anions to cations, so they compare only between sites with like neighbours, and to about 0.03 electron. In our tests such counts followed large changes of a gradient, but not always those of about 10%.", "The remaining notes are on the crystal's structure and ground state.", "The electrons with a U may settle in several states, and this is the lowest that a search found in this cell."]}, "run_times": {"this_property": ["r²SCAN+U single point with electric field gradients (50 atoms, 72 k-points, spin-polarised): 3.4 min on 16 vCPUs (AMD EPYC).", "r²SCAN+U single point (50 atoms, 72 k-points, spin-polarised): 3.5 min on 16 vCPUs (AMD EPYC).", "Together these used 1.8 vCPU-hours."]}}